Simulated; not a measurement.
{"formula": "C16H22ORu", "space_group": "P-1", "property": "effective masses", "method": {"name": "r²SCAN+rVV10 without spin–orbit coupling or phonons, as the bare bands' conductivity masses, averaged over each edge's carriers at 300 K", "program": "The DFT code and BoltzTraP2 26.3.1"}, "notes": ["A carrier's mass is the harmonic mean over directions.", "The distance to the next band is the least at one k-point, among the states within 0.1 eV of the edge.", "A density-of-states mass gives the effective density of states at 300 K, and can lie under the conductivity mass where a band isn't parabolic.", "Coordinates of k are in the reciprocal axes of the conventional cell.", "The remaining notes are on the crystal's structure and ground state.", "In a crystal of molecules, the gap in r²SCAN+rVV10 was typically 35 to 45% narrower than by G₀W₀ in our tests."], "caution": "Some of these results are doubtful; see the notes after them.", "structure": {"cell": {"a": 7.254, "b": 8.39, "c": 11.68, "alpha": 99.8, "beta": 100.08, "gamma": 108.7}, "sites": [["Ru", "2i", 0.1558, 0.1937, 0.2341], ["H", "2i", 0.0281, 0.2262, 0.0013], ["H", "2i", 0.0276, 0.1504, 0.784], ["H", "2i", 0.0672, 0.3672, 0.5069], ["H", "2i", 0.0723, 0.5701, 0.6654], ["H", "2i", 0.0395, 0.1969, 0.5796], ["H", "2i", 0.1113, 0.4519, 0.7717], ["H", "2i", 0.139, 0.6903, 0.1428], ["H", "2i", 0.2056, 0.7813, 0.8737], ["H", "2i", 0.2249, 0.0888, 0.8614], ["H", "2i", 0.2379, 0.7788, 0.6008], ["H", "2i", 0.2346, 0.6919, 0.3683], ["H", "2i", 0.2461, 0.9597, 0.3461], ["H", "2i", 0.2506, 0.5121, 0.005], ["H", "2i", 0.2801, 0.324, 0.5713], ["H", "2i", 0.3519, 1.003, 0.6176], ["H", "2i", 0.3716, 0.917, 0.7446], ["H", "2i", 0.3566, 0.4741, 0.4251], ["H", "2i", 0.3977, 0.7483, 0.2047], ["H", "2i", 0.4114, 0.1706, 0.4407], ["H", "2i", 0.419, 0.4147, 0.8449], ["H", "2i", 0.4342, 0.6145, 0.6938], ["H", "2i", 0.4783, 0.3636, 0.0807], ["C", "2i", 0.0224, 0.5285, 0.742], ["C", "2i", 0.0551, 0.684, 0.8408], ["C", "2i", 0.0901, 0.0494, 0.7893], ["C", "2i", 0.0863, 0.9385, 0.6797], ["C", "2i", 0.0785, 0.3233, 0.0855], ["C", "2i", 0.099, 0.1378, 0.4077], ["C", "2i", 0.123, 0.2642, 0.5219], ["C", "2i", 0.2016, 0.581, 0.2929], ["C", "2i", 0.2522, 0.6422, 0.1824], ["C", "2i", 0.2703, 0.905, 0.6602], ["C", "2i", 0.2568, 0.4871, 0.0943], ["C", "2i", 0.2655, 0.0948, 0.3794], ["C", "2i", 0.2675, 0.0831, 0.1273], ["C", "2i", 0.3217, 0.4698, 0.3299], ["C", "2i", 0.4422, 0.4166, 0.2612], ["C", "2i", 0.454, 0.4637, 0.1429], ["O", "2i", 0.3424, 0.0122, 0.0677]], "relaxed_in": "r²SCAN+rVV10", "starting_structure": "a measured one from the Crystallography Open Database"}, "values": {"electron_mass_mₑ": 2.7, "electron_masses_by_direction_mₑ": {"at 12° from b": 1.1, "at 8° from a": 7.7, "at 3° from the normal to the ab plane": 12}, "electron_density_of_states_mass_mₑ": 3.3, "effective_density_of_conduction_states_at_300_K_per_cm3": 1.5e+20, "conduction_bottom_at": "zone-boundary point k = (0.5, −0.5, 0)", "distance_to_the_next_conduction_band_eV": 0.13, "hole_mass_mₑ": 10, "hole_masses_by_direction_mₑ": {"at 7° from the normal to the ac plane": 5.1, "at 12° from the normal to the ab plane": 12, "at 9° from a": 42}, "hole_density_of_states_mass_mₑ": 7.7, "effective_density_of_valence_states_at_300_K_per_cm3": 5.3e+20, "valence_top_at": "zone-boundary point k = (0.5, −0.5, 0)", "distance_to_the_next_valence_band_eV": 0.0}, "ground_state": {"method": "r²SCAN+rVV10", "program": "dft", "energy_above_hull_meV_per_atom": 144, "magnetic_order": "none"}, "notes_on_the_results": {"notes": ["The remaining notes are on the crystal's structure and ground state.", "Its volume ends 7% smaller than in the measured structure from which it began. The calculation leaves out thermal and zero-point expansion."], "on_the_method": {"known_error": "We have no test on crystals of molecules or on bands as narrow as its holes', whose masses depend strongly on the functional, and whose real carriers often hop as small polarons."}}, "run_times": {"this_property": ["r²SCAN+rVV10 single point with band energies, 5 runs (80 atoms, 18 k-points): from 21 s (bands at 50 k-points) to 58 s (bands at 320 k-points) on 16 vCPUs (AMD EPYC), summing to 4.0 min.", "BoltzTraP2, band interpolation and Boltzmann transport (80 atoms, 8 bands, 528 irreducible k-points): 6 s on 4 vCPUs (AMD EPYC).", "Together these used 65 vCPU-minutes."]}}